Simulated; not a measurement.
{"formula": "PdSi", "space_group": "Pnma", "property": "surface energy and work function", "of": {"face": "(0 1 1)", "termination": "Si, with Pd at 0.79 Å beneath it as cut"}, "method": {"name": "r²SCAN on a slab", "program": "dft", "known_error": "In our r²SCAN tests, work functions were 0.2 eV too low on average and up to 0.7 (37 faces of 16 crystals), and five elements' mean surface energies within 21% of measurement; compounds' are untested."}, "notes": ["The surface stress is rough: in our test on one face of a metal, it went from 0.8 to 1.9 N/m with the mesh and the thickness.", "The cut breaks 20.4 Pd–Si (2.46 to 2.59 Å) and 5.1 Pd–Pd (2.91 Å) bonds per nm², for the two new faces together.", "The slab is bare and stoichiometric. A learned potential (PET-OMat) chose its cut and starting positions, from which r²SCAN relaxed it. A reconstruction may have been missed, and no other thickness was tried."], "values": {"surface_energy_J_per_m2": 1.18, "work_function_eV": 4.8, "tensile_surface_stress_averaged_over_directions_N_per_m": -0.2, "outer_atoms_move_out_from_slab_middle_A": {"Si": -0.17}}, "structure": {"cell": {"a": 5.582, "b": 3.45, "c": 6.132}, "sites": [["Pd", "4c", 0.0029, 0.25, 0.1912], ["Si", "4c", 0.1761, 0.25, 0.5723]], "relaxed_in": "r²SCAN", "starting_structure": "a measured one from the Crystallography Open Database", "slab": {"atoms": 32, "thickness_A": 12.0, "surface_cell": {"a": 5.58, "b": 7.04, "gamma": 90.0}}}, "ground_state": {"method": "r²SCAN", "program": "dft", "energy_above_hull_meV_per_atom": 2, "magnetic_order": "none"}, "run_times": {"this_property": ["The learned potential PET-OMat, screening and relaxations of candidate slabs, 3 runs (at most 112 atoms): from 37 s (1 face) to 3.4 min (14 faces) on 16 vCPUs (AMD EPYC), summing to 4.8 min.", "r²SCAN relaxation in a fixed cell, 3 runs (cell with vacuum): from 74 s (24 atoms, 66 k-points, 5 steps) to 5.0 min (48 atoms, 42 k-points, 7 steps) on 16 vCPUs (AMD EPYC), summing to 8.2 min.", "r²SCAN single point, 6 runs: from 6 s (8 atoms, 1,728 k-points) to 81 s (48 atoms, 80 k-points, cell with vacuum) on 16 vCPUs (AMD EPYC), summing to 2.9 min.", "Together these used 4.2 vCPU-hours.", "These runs were for 3 cuts of its faces together."]}}